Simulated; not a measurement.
{"formula": "V2Se9", "space_group": "C2/c", "property": "phonon spectrum", "method": {"name": "harmonic phonons by finite displacements in r²SCAN+rVV10", "program": "The DFT code for the forces and phonopy 4.13 for the interpolation, with our own scripts for the force constants and sums", "known_error": "In our tests of r²SCAN on magnetic insulators, mostly with a U, the highest optical frequency at Γ, without any longitudinal shift, was typically 1% from the measured one and at worst 35% (17 crystals), and the entropy, which lacks the spins' part, up to 22% too low (4)."}, "notes": ["The force constants are from frozen waves at 6 distinct wavevectors, on a superlattice that is at least 16 Å across.", "The LO–TO splitting is from Born charges and ε∞ found by perturbation theory with PBEsol+U, on the crystal as relaxed in PBEsol+U, with a U of 2.4 eV on V, so the longitudinal modes and the highest frequency are less sure than the rest.", "The sums over the modes are given whether or not the crystal survives to each temperature, and leave out anharmonicity, thermal expansion and the spins' part.", "An instability between the calculated wavevectors could be missed, as could a weak one to a uniform strain.", "The Debye temperature is that of a Debye spectrum with the same mean frequency, and can lie far from the usual one, which rests on the sound waves.", "The dispersion's lines are in the reciprocal axes of the conventional cell, and run from Γ up to the wave that doubles the primitive cell. A point with * is interpolated, which is least sure for the lowest branches, and can make a real mode imaginary. At ζ = 0 the longitudinal modes have their shift for that direction.", "Wavevectors q are in the reciprocal axes of the conventional cell.", "The remaining notes are on the crystal's structure and ground state.", "Without a U, the gap in r²SCAN+rVV10 of a compound with moments on an open d shell can be several times too narrow.", "r²SCAN+rVV10 can choose the wrong magnetic order, or give one to a crystal that really has none."], "values": {"has_imaginary_modes": false, "highest_frequency_cm-1": 345, "optical_frequencies_at_gamma_cm-1": [18, 38, 46, 50, 50, 62, 62, 75, 84, 87, 91, 95, 96, 97, 105, 108, 108, 113, 117, 118, 119, 120, 122, 126, 126, 131, 136, 137, 138, 141, 142, 146, 146, 147, 147, 148, 153, 157, 164, 175, 178, 179, 183, 262, 262, 266, 269, 273, 283, 289, 293, 294, 299, 311, 313, 316, 320, 321, 324, 329, 333, 344, 345], "frequencies_at_zone_boundary_cm-1": {"q = (1, 0, 0)": [15, 21, 27, 40, 45, 46, 50, 50, 59, 59, 78, 85, 89, 94, 95, 96, 100, 103, 106, 109, 112, 116, 118, 119, 119, 122, 123, 127, 130, 135, 136, 137, 139, 141, 145, 146, 147, 149, 150, 154, 158, 163, 177, 177, 180, 181, 259, 264, 268, 269, 273, 287, 289, 294, 295, 298, 311, 313, 316, 318, 322, 322, 330, 333, 344, 344], "q = (1/2, 1/2, 0)": [21, 27, 27, 37, 39, 41, 51, 54, 61, 62, 74, 75, 85, 88, 94, 98, 101, 102, 110, 112, 114, 115, 117, 117, 120, 121, 127, 128, 129, 131, 138, 140, 141, 142, 145, 146, 148, 148, 152, 152, 159, 160, 176, 177, 179, 182, 260, 261, 269, 269, 277, 277, 293, 294, 295, 296, 314, 314, 316, 316, 323, 323, 331, 331, 344, 345], "q = (1/2, 1/2, 1/2)": [27, 27, 33, 41, 44, 47, 52, 58, 59, 62, 75, 84, 90, 94, 94, 102, 102, 107, 110, 112, 115, 116, 117, 119, 123, 126, 128, 129, 131, 134, 136, 137, 142, 143, 146, 147, 147, 148, 148, 153, 160, 164, 174, 174, 180, 181, 260, 262, 268, 270, 272, 284, 288, 294, 295, 298, 311, 313, 317, 317, 323, 323, 331, 331, 343, 345], "q = (0, 0, 1/2)": [28, 28, 31, 31, 40, 40, 54, 54, 65, 65, 77, 77, 87, 87, 100, 100, 110, 110, 111, 111, 115, 115, 118, 118, 125, 125, 129, 129, 132, 132, 139, 139, 142, 142, 145, 145, 148, 148, 152, 152, 161, 161, 174, 174, 180, 180, 261, 261, 268, 268, 278, 278, 294, 294, 294, 294, 314, 314, 316, 316, 322, 322, 331, 331, 344, 344], "q = (1, 0, 1/2)": [31, 31, 36, 36, 42, 42, 51, 51, 68, 68, 79, 79, 90, 90, 100, 100, 110, 110, 111, 111, 114, 114, 119, 119, 125, 125, 127, 127, 133, 133, 136, 136, 142, 142, 145, 145, 148, 148, 151, 151, 161, 161, 174, 174, 180, 180, 261, 261, 268, 268, 278, 278, 294, 294, 295, 295, 314, 314, 315, 315, 322, 322, 331, 331, 344, 344]}, "dispersion_cm-1": {"(ζ, 0, 0)": {"ζ = 0": [0, 0, 0, 18, 38, 46, 51, 51, 62, 62, 75, 84, 88, 91, 95, 96, 97, 105, 108, 108, 113, 117, 117, 119, 120, 122, 125, 126, 131, 136, 137, 138, 141, 142, 146, 146, 147, 147, 148, 153, 157, 164, 175, 178, 179, 183, 262, 262, 266, 269, 273, 283, 290, 293, 295, 299, 311, 313, 316, 320, 324, 324, 329, 333, 344, 345], "ζ = 1/2*": [23, 26, 28, 36, 39, 41, 51, 53, 60, 63, 73, 75, 86, 87, 95, 98, 101, 102, 110, 112, 114, 114, 117, 117, 120, 121, 128, 128, 130, 131, 139, 139, 141, 142, 145, 145, 147, 149, 152, 152, 159, 160, 176, 177, 180, 182, 259, 262, 269, 270, 277, 277, 294, 294, 295, 296, 314, 314, 316, 316, 323, 324, 331, 331, 344, 344], "ζ = 1": [15, 21, 27, 40, 45, 46, 50, 50, 59, 59, 78, 85, 89, 94, 95, 96, 100, 103, 106, 109, 112, 116, 118, 119, 119, 122, 123, 127, 130, 135, 136, 137, 139, 141, 145, 146, 147, 149, 150, 154, 158, 163, 177, 177, 180, 181, 259, 264, 268, 269, 273, 287, 289, 294, 295, 298, 311, 313, 316, 318, 322, 322, 330, 333, 344, 344]}, "(0, ζ, 0)": {"ζ = 0": [0, 0, 0, 18, 38, 46, 51, 51, 62, 62, 75, 84, 87, 91, 95, 96, 97, 105, 108, 108, 113, 117, 117, 119, 120, 122, 125, 126, 131, 136, 137, 138, 141, 142, 146, 146, 147, 148, 148, 153, 157, 164, 175, 178, 179, 184, 262, 262, 267, 269, 273, 283, 289, 293, 294, 299, 311, 313, 316, 320, 321, 324, 329, 333, 345, 345], "ζ = 1/2*": [8, 15, 25, 29, 39, 47, 50, 50, 60, 61, 77, 84, 88, 92, 95, 96, 98, 104, 107, 108, 113, 116, 118, 119, 121, 121, 124, 127, 130, 136, 137, 137, 140, 141, 145, 147, 147, 148, 149, 153, 158, 163, 176, 178, 179, 183, 260, 262, 268, 269, 273, 285, 289, 293, 295, 299, 311, 313, 316, 319, 321, 323, 329, 333, 345, 345], "ζ = 1": [15, 21, 27, 40, 45, 46, 50, 50, 59, 59, 78, 85, 89, 94, 95, 96, 100, 103, 106, 109, 112, 116, 118, 119, 119, 122, 123, 127, 130, 135, 136, 137, 139, 141, 145, 146, 147, 149, 150, 154, 158, 163, 177, 177, 180, 181, 259, 264, 268, 269, 273, 287, 289, 294, 295, 298, 311, 313, 316, 318, 322, 322, 330, 333, 344, 344]}, "(0, 0, ζ)": {"ζ = 0": [0, 0, 0, 18, 38, 49, 51, 51, 62, 63, 75, 84, 91, 91, 96, 97, 105, 106, 108, 108, 113, 117, 118, 119, 122, 123, 125, 126, 131, 136, 137, 138, 141, 143, 146, 146, 147, 147, 148, 153, 157, 164, 175, 178, 179, 183, 262, 262, 266, 269, 273, 283, 289, 293, 295, 299, 311, 313, 316, 320, 321, 324, 329, 333, 344, 345], "ζ = 1/4*": [13, 17, 27, 30, 36, 42, 51, 59, 60, 69, 71, 81, 89, 92, 98, 101, 103, 106, 109, 112, 115, 118, 118, 119, 121, 124, 127, 128, 130, 134, 138, 140, 142, 142, 146, 146, 147, 148, 150, 153, 158, 163, 175, 176, 180, 182, 261, 262, 267, 269, 274, 281, 291, 293, 295, 297, 312, 313, 316, 318, 321, 323, 330, 332, 344, 345], "ζ = 1/2": [28, 28, 31, 31, 40, 40, 54, 54, 65, 65, 77, 77, 87, 87, 100, 100, 110, 110, 111, 111, 115, 115, 118, 118, 125, 125, 129, 129, 132, 132, 139, 139, 142, 142, 145, 145, 148, 148, 152, 152, 161, 161, 174, 174, 180, 180, 261, 261, 268, 268, 278, 278, 294, 294, 294, 294, 314, 314, 316, 316, 322, 322, 331, 331, 344, 344]}}, "density_of_states": {"bin_width_cm-1": 20, "percent_of_modes": [1, 6, 6, 5, 6, 13, 12, 13, 6, 2, 0, 0, 1, 7, 7, 6, 6, 3]}, "mean_frequency_cm-1": 169, "mean_frequency_by_element_cm-1": {"V": 276, "Se": 145}, "debye_temperature_of_the_mean_frequency_K": 324, "widest_gap_cm-1": 75, "branch_groups": [{"branches": 42, "range_cm-1": [0, 164], "kinetic_energy_percent": {"Se": 96}}, {"branches": 4, "range_cm-1": [173, 184], "kinetic_energy_percent": {"Se": 98}}, {"branches": 10, "range_cm-1": [259, 299], "kinetic_energy_percent": {"Se": 55, "V": 45}}, {"branches": 8, "range_cm-1": [311, 333], "kinetic_energy_percent": {"V": 62, "Se": 38}}, {"branches": 2, "range_cm-1": [343, 345], "kinetic_energy_percent": {"Se": 54, "V": 46}}], "zero_point_energy_meV_per_atom": 31.4, "vibrational_free_energy_meV_per_atom": {"50 K": 30, "100 K": 25, "200 K": 4, "298 K": -28, "600 K": -170, "1000 K": -417}, "vibrational_entropy_J_per_K_mol_atoms": {"50 K": 5.4, "100 K": 13.8, "200 K": 26.9, "298 K": 35.9, "600 K": 52.7, "1000 K": 65.3}, "isochoric_heat_capacity_J_per_K_mol_atoms": {"50 K": 8.4, "100 K": 15.8, "200 K": 21.5, "298 K": 23.3, "600 K": 24.5, "1000 K": 24.8}, "isochoric_specific_heat_at_298_K_J_per_g_K": 0.315, "mean_on_site_force_constant_N_per_m": {"V": 248, "Se": 130}, "rms_displacement_along_one_axis_at_298_K_Å": {"V": 0.114, "Se": 0.138}, "rms_displacement_along_one_axis_at_0_K_Å": {"V": 0.042, "Se": 0.047}, "rms_displacement_by_axis_at_298_K_Å": {"V": {"a": 0.107, "b": 0.117, "c": 0.118}, "Se": {"a": 0.132, "b": 0.143, "c": 0.141}}}, "structure": {"cell": {"a": 10.705, "b": 12.462, "c": 8.146, "beta": 94.73}, "sites": [["V", "8f", 0.1261, 0.2328, 0.4117], ["Se", "4e", 0, 0.0852, 0.25], ["Se", "8f", 0.0599, 0.1512, 0.9609], ["Se", "8f", 0.1011, 0.3109, 0.1093], ["Se", "8f", 0.1658, 0.341, 0.676], ["Se", "8f", 0.2396, 0.4139, 0.4441]], "relaxed_in": "r²SCAN+rVV10", "starting_structure": "a calculated one from the Materials Project"}, "ground_state": {"method": "r²SCAN+rVV10", "program": "dft", "energy_above_hull_meV_per_atom": 0, "magnetic_order": "antiferromagnetic"}, "notes_on_the_results": {"notes": ["The optical frequencies at Γ are without the shift of the longitudinal modes, which takes none above the highest.", "The zone's boundary is listed only where a wave doubles the cell. The softest mode there has 88% of its kinetic energy on Se and 12% on V. Se moves furthest.", "The forces are those of its calculated antiferromagnetic order at 0 K."]}, "run_times": {"this_property": ["r²SCAN+rVV10 single point, 52 runs (44 atoms, 64 k-points, spin-polarised): 2.5 to 7.4 min each on 16 vCPUs (AMD EPYC), summing to 3.5 h.", "r²SCAN+rVV10 single point, 100 runs (88 atoms, 32 k-points, spin-polarised): 3.4 to 6.5 min each on 32 vCPUs (AMD EPYC), summing to 7.0 h.", "PBEsol+U single point, 3 runs (44 atoms, spin-polarised): from 20 s (12 k-points) to 48 s (48 k-points) on 16 vCPUs (AMD EPYC), summing to 92 s.", "PBEsol+U search for the lowest filling of the orbitals (44 atoms, 4 k-points, spin-polarised, light settings): 1.8 min on 4 vCPUs (AMD EPYC).", "PBEsol+U relaxation, 2 runs (44 atoms, spin-polarised): 50 s (45 k-points, 2 steps) and 2.1 min (24 k-points, 9 steps) on 16 vCPUs (AMD EPYC).", "PBEsol+U single point with band energies, 3 runs (44 atoms, 45 k-points, spin-polarised): from 46 s (bands at 10 k-points) to 3.5 min (bands at 77 k-points) on 16 vCPUs (AMD EPYC), summing to 6.7 min.", "PBEsol+U DFPT permittivity and Born charges with their ground state (44 atoms, 24 k-points, spin-polarised): 4.9 h on 32 vCPUs (Intel Xeon).", "phonopy, phonon spectrum and thermal properties from given force constants (22 atoms): 5 s on 4 vCPUs (AMD EPYC).", "phonopy, phonon density of states from given force constants (22 atoms): 2 s on 4 vCPUs (AMD EPYC).", "phonopy, phonon dispersion from given force constants (22 atoms): 2 s on 4 vCPUs (AMD EPYC).", "Together these used 439 vCPU-hours."]}}